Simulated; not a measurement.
{"formula": "BaAg2PdF6", "space_group": "C2/m", "property": "electric field gradients and quadrupole couplings", "method": {"name": "r²SCAN", "program": "dft", "known_error": "In our tests on 74 crystals, 83 quadrupole couplings of various elements lay typically 10% from the measured ones, and within 25% four times in five, though small ones can be far off."}, "notes": ["The gradients are for atoms at rest. Vzz is the tensor's principal value of largest size. A coupling is the size of eQVzz/h, for the isotope's tabulated quadrupole moment Q (Stone, IAEA, INDC(NDS)-0833, 2021). A site's number counts its element's sites in the structure's order.", "The remaining notes are on the crystal's structure and ground state.", "r²SCAN puts Cu's and Ag's filled d levels too high, so such a compound's gap is typically 1 to 2 eV too narrow, and can close."], "values": {"sites": {"Ag": {"Vzz_1e21_V_per_m2": 7.32, "asymmetry": 0.37}, "Ba": {"Vzz_1e21_V_per_m2": -7.28, "asymmetry": 0.21, "Vzz_axis": "at 70° to its shortest bond (to F)", "isotope": "137Ba", "quadrupole_coupling_size_MHz": 41.5, "highest_NQR_line_MHz": 20.9}, "Pd": {"Vzz_1e21_V_per_m2": null}, "F1": {"Vzz_1e21_V_per_m2": 7.02, "asymmetry": 0.55}, "F2": {"Vzz_1e21_V_per_m2": 12.5, "asymmetry": 0.21}}}, "structure": {"cell": {"a": 9.145, "b": 5.772, "c": 6.689, "beta": 114.13}, "sites": [["Ag", "4i", 0.213, 0, 0.6998], ["Ba", "2a", 0, 0, 0], ["Pd", "2d", 0, 0.5, 0.5], ["F", "4e", 0.25, 0.25, 0], ["F", "8j", 0.0815, 0.2552, 0.3659]], "relaxed_in": "r²SCAN", "starting_structure": "a calculated one from the Alexandria database"}, "ground_state": {"method": "r²SCAN", "program": "dft", "energy_above_hull_meV_per_atom": 66, "magnetic_order": "none"}, "notes_on_the_results": {"notes": ["In 10²¹ V/m², Vzz comes out as −28.6 (asymmetry 0.03) at Pd. That isn't given as a value, since it's what is left of large parts that cancel, on which our codes have disagreed."]}, "run_times": {"this_property": ["r²SCAN single point with electric field gradients (10 atoms, 245 k-points): 15 s on 4 vCPUs (AMD EPYC)."]}}